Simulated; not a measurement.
{"formula": "Sr2CaBiP", "space_group": "P4/mmm", "property": "relaxed structure and formation energy", "method": {"name": "r²SCAN+rVV10", "program": "our DFT code"}, "notes": ["A learned potential took the relaxation's first steps, and DFT finished it. No distortion of lower symmetry was looked for, except any that an order of spins or orbitals brings, so the crystal may be unstable against one.", "The hull is built from a list of measured and predicted phases of these elements, in the same method. Most of those were relaxed by a learned potential and then loosely by DFT, which in a few left the potential's cell as it was.", "Without spin–orbit coupling, which lowers free atoms of Tl, Pb, Bi and Po, the cohesive energy is too high.", "Our list of phases has no other structure of this formula, so none was compared.", "Without spin–orbit coupling, the gap in r²SCAN+rVV10 of a compound of Pb, Bi or Po can be far wider than the real one, as it is in PbTe and Bi₂Te₃.", "With spin–orbit coupling a gap in r²SCAN+rVV10 is usually too narrow, so it needn't be nearer the real one than the gap without."], "caution": "Some of these results are doubtful; see the notes after them.", "values": {"formation_energy_eV_per_atom": -1.115, "energy_above_hull_meV_per_atom": 119, "cohesive_energy_eV_per_atom": 3.55, "band_gap_eV": 0.3, "gap_is_direct": true, "least_direct_gap_eV": 0.3, "density_g_per_cm3": 4.26, "volume_Å3_per_atom": 35.48, "magnetic_order": "none", "formation_energy_with_spin_orbit_eV_per_atom": -1.101, "band_gap_with_spin_orbit_eV": 0.0, "states_at_fermi_level_with_spin_orbit_per_eV_per_atom": null, "dimensions_of_bonding": 3, "is_polar": false, "nearest_neighbours_Å": {"Ca–P": 2.7, "Sr–P": 2.87, "Sr–Bi": 3.94}, "neighbours": {"Sr": "2 P at 2.87 Å (180° apart), 4 Ca at 3.94 Å and 4 Bi at 3.94 Å", "Ca": "2 P at 2.70 Å (180° apart), 8 Sr at 3.94 Å and 4 Bi at 4.05 Å", "Bi": "8 Sr at 3.94 Å and 4 Ca at 4.05 Å [cuboctahedron]", "P": "2 Ca at 2.70 Å and 4 Sr at 2.87 Å [PCa₂Sr₄ octahedron]"}, "lowest_mixture_of_other_formulas": [{"formula": "Sr3Bi2", "space_group": "R-3", "share_of_atoms": 0.5, "formation_energy_eV_per_atom": -1.116, "structure_is_by_analogy": true}, {"formula": "SrCa2P2", "space_group": "P-3m1", "share_of_atoms": 0.5, "formation_energy_eV_per_atom": -1.351, "structure_is_from": "Alexandria"}], "energy_above_that_mixture_meV_per_atom": 119}, "structure": {"cell": {"a": 5.731, "c": 5.4}, "sites": [["Sr", "2e", 0, 0.5, 0.5], ["Ca", "1a", 0, 0, 0], ["Bi", "1c", 0.5, 0.5, 0], ["P", "1b", 0, 0, 0.5]], "relaxed_in": "r²SCAN+rVV10", "before_relaxation": {"source": "a calculated one from the Alexandria database", "space_group": "P4/mmm", "cell": {"a": 5.776, "c": 5.44}, "sites": [["Sr", "2e", 0, 0.5, 0.5], ["Ca", "1a", 0, 0, 0], ["Bi", "1c", 0.5, 0.5, 0], ["P", "1b", 0, 0, 0.5]]}}, "notes_on_the_results": {"notes": ["The values with spin–orbit coupling rest on a further run, with no atom moved. All the others leave it out. In our tests on six compounds, our DFT code and VASP differed by 0.01 eV per atom on average in the coupling's effect on the formation energy. Its states at the Fermi level have no value with spin–orbit coupling, since the mesh of k-points doesn't resolve so few.", "With a gap as narrow as this crystal's, r²SCAN+rVV10 can put the wrong valley lowest, as it does in Ge.", "The formation energy is relative to fcc Sr (ferromagnetic in r²SCAN+rVV10, unlike the real metal; the moments lower that metal by about 8 meV per Sr atom), fcc Ca, rhombohedral Bi and black P (measured enthalpies usually start from red P or else from white P, which lies higher).", "No moments survive from a start with parallel spins.", "The band gap is direct, at Γ.", "With spin–orbit coupling any gap is at most 0.04 eV."], "on_the_method": {"known_error": "On compounds with a large volume per atom in our tests, it missed measured formation enthalpies by 0.06 eV per atom and volumes by 1.7% on average. Its competing phases and elements may have used any of our builds. Put on one zero, their energies agreed within 0.13 meV per atom in nine of ten, but about one magnetic run in fifty ended in another state."}}, "run_times": {"relaxation_and_ground_state": ["The learned potential PET-MAD, first guess at the structure, which DFT may not use (5 atoms): 14 s on 4 vCPUs (AMD EPYC).", "Our DFT code, r²SCAN+rVV10 single point, 4 runs (5 atoms): from 4 s (72 k-points, light settings) to 8 s (48 k-points, spin-polarised) on 4 vCPUs (AMD EPYC), summing to 25 s.", "Our DFT code, r²SCAN+rVV10 relaxation, 2 runs (5 atoms): 10 s (96 k-points, 5 steps) and 12 s (250 k-points, 3 steps) on 4 vCPUs (AMD EPYC).", "Our DFT code, r²SCAN+rVV10 single point with band energies, 2 runs (5 atoms, 128 k-points): 6 s (bands at 3 k-points) and 10 s (bands at 88 k-points) on 4 vCPUs (AMD EPYC).", "Our DFT code, r²SCAN+rVV10+SOC single point with band energies (5 atoms, 72 k-points, bands at 10 k-points): 11 s on 4 vCPUs (AMD EPYC).", "Our DFT code, r²SCAN+rVV10+SOC single point with band energies (5 atoms, 72 k-points, with a search for the band edges over many further k-points): 8 s on 16 vCPUs (AMD EPYC).", "Our DFT code, r²SCAN+rVV10+SOC single point with density of states (5 atoms, 108 k-points, 864-point k-mesh for the density of states): 24 s on 16 vCPUs (AMD EPYC).", "Together these used 14 vCPU-minutes."]}}